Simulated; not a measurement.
{"formula": "Ca4PdAu2", "space_group": "R-3m", "property": "orbital make-up of the electronic states", "method": {"name": "r²SCAN, with Löwdin's projections of the states", "program": "our DFT code", "known_error": "In our tests on 61 crystals, our DFT code and VASP agreed within 0.05 eV on a centre and 1 point on a share nine times in ten, but another choice of orbitals often changes a share by 10 to 60% of itself, and typically moves a centre by 0.1 eV, or by 0.3 for an early metal's d and 0.7 for a metal's p."}, "notes": ["Our DFT code projects the states on free atoms' orbitals, made orthogonal by Löwdin's method, and our own script averages over energy, so counts and shares are approximate.", "A shell's centre is the mean energy of the middle 80% of its filled states, over all its element's atoms, and its marks are the means around their 10% and 90% points. Its count includes its share of the bonds, so a formally empty shell has one too.", "Energies are from the Fermi level, and states are counted down to −12 eV. A shell may have gaps between its marks, so its centre is a mean and needn't be a level. Weight in a distant band can pull a mark far out, and the centre too.", "Densities of states are of both spins, and are converged to about 5%, except beside narrow peaks and in dips. Those at the Fermi level are averaged over about 0.1 eV, so beside a steep edge they take in its tail.", "The empty d shell of Ca is projected on for the shares, and not for the counts.", "The d shell of Ca is wide enough to take in part of the neighbours' states, so its weight at the Fermi level can be too high.", "These states are calculated without spin–orbit coupling, which would split Au 5d."], "caution": "Some of these results are doubtful; see the notes after them.", "structure": {"cell": {"a": 5.033, "c": 24.916}, "sites": [["Ca", "6c", 0, 0, 0.1238], ["Ca", "6c", 0, 0, 0.3734], ["Pd", "3a", 0, 0, 0], ["Au", "6c", 0, 0, 0.2496]], "relaxed_in": "r²SCAN", "starting_structure": "a calculated one from the Alexandria database"}, "values": {"filled_shells": {"Pd 4d": {"electrons_per_atom": 9.7, "centre_eV": -2.83, "lower_mark_eV": -3.4, "upper_mark_eV": -2.5}, "Au 5d": {"electrons_per_atom": 9.8, "centre_eV": -4.98, "lower_mark_eV": -5.1, "upper_mark_eV": -4.8}}, "states_at_the_fermi_level_per_eV_per_atom": 0.62, "mean_states_per_eV_per_atom_in_ranges_from_the_fermi_level": {"−1.5 to 0 eV": 0.35, "−0.3 to 0 eV": 0.43, "0 to 0.3 eV": 0.75, "0 to 1.5 eV": 0.7}, "shares_at_the_fermi_level_percent": {"Ca 3d": 57, "Au 5d": 2, "Pd 4d": 1, "the rest": 40}, "states_at_the_fermi_level_per_eV_per_atom_of_its_element": {"Ca 3d": 0.63, "Pd 4d": 0.056, "Au 5d": 0.034}}, "ground_state": {"method": "r²SCAN", "program": "our DFT code", "energy_above_hull_meV_per_atom": 44, "magnetic_order": "none"}, "notes_on_the_results": {"notes": ["Within 1.5 eV of the Fermi level the density of states, per eV and atom and averaged over about 0.1 eV, is highest (0.82) at +1.15 eV. Within 1.5 eV of the Fermi level it is lowest (0.24) at the lower end of that range.", "The rest of the states lies in shells that aren't named, such as most elements' outer s, or in no orbital, as between the atoms. At the Fermi level it is so large that the named shells are a poor description. Most metals' empty p shells aren't projected on, so their neighbours' counts and shares take in part of that weight."]}, "run_times": {"this_property": ["Our DFT code, r²SCAN single point with density of states, 2 runs (7 atoms, 8×8×8 k-mesh, 15×15×15 k-mesh for the density of states): 21 to 22 s each on 16 vCPUs (AMD EPYC).", "Of these, the runs added for the analysis of the shells (methods run: r²SCAN) used 5.6 vCPU-minutes.", "Of these, the runs added for the analysis of the Fermi level (methods run: r²SCAN) used 5.9 vCPU-minutes.", "A calculation may also rest on runs that weren't added for it."]}}